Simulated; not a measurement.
{"series": "Capture at the levels of Bi_Zn in wurtzite ZnO", "what_changes": "the charge", "about": "These values are gathered from the members' own records, and the series may have further members that aren't given here. A pair of members is compared in the methods that have both. The methods disagree on it if two put it in opposite orders, each by more than any stated margin, and it's otherwise too close to tell if one is within that margin. Signs are counted likewise. A percentage is null where the mean size is within the margin. Agreement between methods doesn't show that they're right.", "quantities": [{"quantity": "the level above the valence band, in eV", "methods_and_checks": ["DFT, in supercells of 120 to 224 sites, with the screened hybrid HSE06, r²SCAN with 1/ε∞ of exact exchange (DD-r²SCAN), the middle-range hybrid HISS and plain r²SCAN. Each has its own band edges and its own curves, along the line between the two charges' minima. A small v is a vacancy. HSE06's levels passed their lab check, missing 55 measured ones, mostly in Si, Ge and GaN, by 0.13 eV on average (10% of the gap), while HISS's and r²SCAN's failed it. HSE06's differences within a host missed by 0.14 eV, nearly their own mean size, its only three in oxides were about 0.4 eV too shallow, and no gate oxide or silicon nitride was checked."], "members": [{"member": "(+3/+2)", "note": "Its own record has further notes. It's outside the gap in r²SCAN.", "HSE06": 0.13, "DD-r²SCAN": 0.5, "HISS": 0.65, "r²SCAN": -0.78}, {"member": "(+2/+1)", "note": "It's outside the gap in r²SCAN.", "HSE06": 0.4, "DD-r²SCAN": 0.81, "HISS": 0.83, "r²SCAN": -0.39}], "agreement": {"margin": 0.03, "all methods": {"on_each_member's_sign": {"agree": 0}, "on_each_pair's_order": {"disagree": 0}}, "DD-r²SCAN against HSE06": {"on_each_member's_sign": {"disagree": 0}, "on_each_pair's_order": {"disagree": 0}, "mean_difference": 0.39, "mean_absolute_difference_as_percent_of_the_mean_size": 147.2, "mean_absolute_difference_in_changes_between_members_as_percent_of_their_mean_size": 14.8}, "HISS against HSE06": {"on_each_member's_sign": {"disagree": 0}, "on_each_pair's_order": {"disagree": 0}, "mean_difference": 0.475, "mean_absolute_difference_as_percent_of_the_mean_size": 179.2, "mean_absolute_difference_in_changes_between_members_as_percent_of_their_mean_size": 33.3}, "r²SCAN against HSE06": {"on_each_member's_sign": {"agree": 0}, "on_each_pair's_order": {"disagree": 0}, "mean_difference": -0.85, "mean_absolute_difference_as_percent_of_the_mean_size": 320.8, "mean_absolute_difference_in_changes_between_members_as_percent_of_their_mean_size": 44.4}}}, {"quantity": "the mean of the two charges' relaxation energies, in eV", "methods_and_checks": ["DFT, in supercells of 120 to 224 sites, with the screened hybrid HSE06, r²SCAN with 1/ε∞ of exact exchange (DD-r²SCAN), the middle-range hybrid HISS and plain r²SCAN. Each has its own band edges and its own curves, along the line between the two charges' minima. A small v is a vacancy. These missed their lab check: 20 in HSE06, mostly in GaN, were too large by 0.17 eV on average (53% of their mean), as an offset and not a factor, though changes within a host were good to 28%."], "members": [{"member": "(+3/+2)", "note": "Its own record has further notes. r²SCAN's rests on an extended curve.", "HSE06": 1.07, "DD-r²SCAN": 1.15, "HISS": 1.29, "r²SCAN": 0.65}, {"member": "(+2/+1)", "note": "r²SCAN's rests on an extended curve.", "HSE06": 0.69, "DD-r²SCAN": 0.73, "HISS": 0.82, "r²SCAN": 0.51}], "agreement": {"margin": 0.03, "all methods": {"on_each_member's_sign": {"disagree": 0}, "on_each_pair's_order": {"disagree": 0}}, "DD-r²SCAN against HSE06": {"on_each_member's_sign": {"disagree": 0}, "on_each_pair's_order": {"disagree": 0}, "mean_difference": 0.06, "mean_absolute_difference_as_percent_of_the_mean_size": 6.8, "mean_absolute_difference_in_changes_between_members_as_percent_of_their_mean_size": 10.5}, "HISS against HSE06": {"on_each_member's_sign": {"disagree": 0}, "on_each_pair's_order": {"disagree": 0}, "mean_difference": 0.175, "mean_absolute_difference_as_percent_of_the_mean_size": 19.9, "mean_absolute_difference_in_changes_between_members_as_percent_of_their_mean_size": 23.7}, "r²SCAN against HSE06": {"on_each_member's_sign": {"disagree": 0}, "on_each_pair's_order": {"disagree": 0}, "mean_difference": -0.3, "mean_absolute_difference_as_percent_of_the_mean_size": 34.1, "mean_absolute_difference_in_changes_between_members_as_percent_of_their_mean_size": 63.2}}}, {"quantity": "the classical barrier to capturing an electron, in eV, where the level is in the gap and the curves give one under 2.5", "methods_and_checks": ["DFT, in supercells of 120 to 224 sites, with the screened hybrid HSE06, r²SCAN with 1/ε∞ of exact exchange (DD-r²SCAN), the middle-range hybrid HISS and plain r²SCAN. Each has its own band edges and its own curves, along the line between the two charges' minima. A small v is a vacancy. These missed their lab check: half of 16 in HSE06 were 0.12 to 2.3 eV where the measured activation energy is under 0.09, so a high one doesn't show that the real capture is slow."], "members": [{"member": "(+3/+2)", "note": "Its own record has further notes."}, {"member": "(+2/+1)", "note": "DD-r²SCAN's and HISS's rest on an extended curve."}]}, {"quantity": "the classical barrier to capturing a hole, in eV, where the level is in the gap and the curves give one under 2.5", "methods_and_checks": ["DFT, in supercells of 120 to 224 sites, with the screened hybrid HSE06, r²SCAN with 1/ε∞ of exact exchange (DD-r²SCAN), the middle-range hybrid HISS and plain r²SCAN. Each has its own band edges and its own curves, along the line between the two charges' minima. A small v is a vacancy. These missed their lab check: half of 16 in HSE06 were 0.12 to 2.3 eV where the measured activation energy is under 0.09, so a high one doesn't show that the real capture is slow."], "members": [{"member": "(+3/+2)", "note": "Its own record has further notes."}, {"member": "(+2/+1)", "HSE06": 0.03, "DD-r²SCAN": 0.0, "HISS": 0.0}]}]}